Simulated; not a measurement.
{"material": "amorphous Sb₃₇Ge₁₈Te₄₅", "family": "selector and phase-change alloys", "design": {"base": "Te", "second": "Sb", "second_percent": 37, "third": "Ge", "third_percent": 18, "fourth": null, "fourth_percent": 0}, "nominal_atomic_percent": {"Ge": 18.0, "Sb": 37.0, "Te": 45.0}, "method": "One cell of this glass, which learned potentials quenched from the melt and DFT then relaxed. One cell's values scatter about the glass's. The melts were cooled under a load, which was chosen to bring six trial glasses near their measured densities. So fast a quench leaves more disorder than a real glass has, and the composition may really crystallise or unmix. The cells were relaxed in r²SCAN+rVV10 at one k-point, without spin, first by VASP and then more tightly by our DFT code, which moved this cell's atoms by up to 0.03 Å. The density, the neighbours, the spectrum and HSE06's levels are our DFT code's, of the cells as it left them. The moduli, the formation energy and any dielectric constant are VASP's, of the cells as VASP had left them. A cell counts as relaxed if no force is over 0.15 eV/Å. A learned potential proposes how the ions follow a strain or a field, and directions in which it slides are pinned. That can leave one cell's modulus a fifth too high. The moduli are Voigt's averages, an upper bound. Neighbours are counted within 0.4 Å of the sum of their covalent radii but not across four-membered rings, and their means are over the atoms. The mean bond length averages each kind of bond's median. The formation energy is from the elements' crystals and molecules, whose runs had their own cutoff and k-meshes, with no correction. The electrons' responses are plain r²SCAN's. The spectrum is our DFT code's, of independent electrons on a 2×2×2 mesh, with the empty bands raised by HSE06's shift. Tauc's line is fitted where α is 100,000 to 400,000 per cm. The index is at 1550 nm, from that spectrum alone. The index leaves out the defects' absorption, below the Tauc gap or under 0.25 eV in r²SCAN. A nearly gapless cell's index can be a fifth from the others'. In plain r²SCAN this cell's gap is 0.61 eV at Γ, but 0.25 eV on the spectrum's mesh, so a gap at Γ overstates its band gap.", "check_against_measurements": {"summary": "Against measurements on chalcogenide films and glasses, this method's mean error, and its root-mean-square error in a change, were: density 3% low and 4% (32 cases, and 1 with no value); Young's modulus 14% low and 20% (32 cases); index 7% high and 11% (18 cases); dielectric constant κ 4% high and 24% (8 cases, and 2 with no value); Tauc gap 22% low and 29% (27 cases). Over amorphous materials of all sorts, they were 1% high and 2% for 50 bond lengths, and 1% high and 13% for 53 coordination numbers. Between like materials the Tauc gap did no better than predicting no change. There were too few cases to judge dielectric constant κ. No formation energy or thermal conductivity was compared. The check didn't have our DFT code's relaxation, spectra and levels, so the errors with those are untested.", "properties": {"density": {"bar": "met", "least_change_taken_as_resolved": "10%"}, "Young's modulus": {"bar": "missed, with an error in a change of 20%, against a bar of 13% and 44% for predicting no change", "least_change_taken_as_resolved": "22%"}, "refractive index": {"bar": "missed, with an error in a change of 11%, against a bar of 3.5% and 22% for predicting no change", "least_change_taken_as_resolved": "13%"}, "mean bond length": {"bar": "missed, with an error in a change of 2.7% among films, against a bar of 2% and 22% for predicting no change", "least_change_taken_as_resolved": "4%"}, "mean coordination number": {"bar": "missed, with an error in a change of 13% (15% among films), against a bar of 10% and 69% for predicting no change", "least_change_taken_as_resolved": "17%"}}, "failed": {"Tauc gap, between like materials": "an error in a change of 29%, against a bar of 9% and 24% for predicting no change"}}, "atoms_in_the_cell": {"Ge": 18, "Sb": 36, "Te": 44}, "density_g_per_cm3": 5.83, "youngs_modulus_gpa": null, "mean_coordination": 2.918, "mean_bond_length_angstrom": 2.856, "formation_energy_ev_per_atom": 0.05, "refractive_index": 5.664, "tauc_gap_ev": 0.428, "bulk_modulus_gpa": null, "shear_modulus_gpa": null, "hse06_gap_between_levels_at_gamma_ev": 0.813, "failures": ["It gave no response to a field. As VASP had left it, its gap in r²SCAN is under 0.25 eV on the spectrum's finer mesh, which is too narrow for a finite field, and its response is left out."], "structure_from_the_learned_potential": {"cubic_cell_side_angstrom": 14.623, "positions_angstrom": {"Ge": [[11.205, 2.643, 12.644], [0.75, 11.526, 5.484], [10.879, 8.023, 12.451], [0.839, 9.767, 2.392], [8.977, 13.324, 8.046], [13.662, 6.923, 12.164], [1.301, 4.588, 9.493], [3.027, 3.57, 1.997], [1.288, 0.898, 8.973], [4.514, 10.011, 9.652], [7.63, 4.673, 2.202], [4.533, 10.933, 3.074], [7.234, 2.914, 11.883], [8.624, 11.236, 12.252], [10.565, 13.43, 0.931], [9.186, 2.356, 8.936], [7.622, 6.168, 9.311], [11.719, 13.996, 11.055]], "Sb": [[3.169, 10.843, 13.439], [8.653, 9.158, 0.932], [12.005, 14.028, 5.091], [12.478, 3.691, 9.012], [6.981, 10.007, 5.189], [4.182, 9.138, 5.132], [2.878, 10.781, 7.097], [5.847, 13.683, 12.178], [5.084, 13.053, 6.872], [12.035, 6.741, 2.37], [13.716, 6.318, 4.803], [11.556, 2.642, 1.958], [0.287, 3.205, 13.602], [1.004, 14.042, 12.402], [10.303, 11.781, 6.184], [10.042, 7.387, 7.344], [4.046, 4.042, 4.414], [3.64, 0.893, 7.554], [1.081, 8.632, 7.898], [11.854, 9.183, 9.712], [7.948, 9.858, 7.836], [1.814, 6.528, 0.474], [6.476, 12.006, 9.196], [8.964, 3.041, 6.346], [4.249, 0.027, 3.425], [13.43, 10.4, 7.55], [13.676, 10.244, 11.724], [10.611, 9.102, 3.354], [8.533, 7.517, 4.648], [8.12, 12.596, 4.5], [12.187, 8.529, 5.794], [2.52, 1.628, 5.062], [7.227, 0.991, 0.544], [4.782, 3.483, 8.851], [14.6, 14.32, 2.071], [7.048, 7.632, 13.558]], "Te": [[6.333, 2.716, 3.438], [9.887, 4.18, 10.734], [2.362, 12.494, 3.454], [0.291, 3.023, 7.473], [12.647, 12.304, 2.96], [6.959, 1.255, 9.712], [13.888, 8.317, 0.697], [1.397, 9.093, 10.694], [7.299, 0.308, 6.347], [0.518, 12.279, 14.542], [3.257, 12.926, 10.943], [6.454, 6.972, 2.321], [13.518, 2.059, 11.233], [5.137, 1.657, 13.183], [9.672, 0.669, 2.767], [5.829, 5.129, 11.152], [10.316, 11.748, 10.186], [8.941, 14.414, 13.21], [5.237, 12.322, 14.605], [13.438, 6.399, 9.484], [3.344, 9.257, 1.287], [9.799, 6.555, 14.463], [12.947, 0.837, 0.039], [0.512, 4.385, 1.889], [8.477, 8.514, 11.255], [1.465, 5.646, 12.397], [14.557, 13.892, 6.417], [2.744, 2.486, 10.732], [3.144, 5.734, 7.928], [6.873, 4.827, 6.864], [4.721, 8.779, 12.122], [14.085, 12.766, 10.311], [10.694, 10.398, 13.861], [4.273, 4.822, 0.13], [1.428, 7.758, 4.16], [11.131, 0.559, 8.586], [12.526, 4.812, 13.723], [8.327, 3.554, 14.53], [8.289, 12.038, 1.685], [11.238, 4.859, 6.576], [13.448, 2.022, 3.938], [5.791, 7.96, 8.252], [9.808, 4.8, 3.631], [2.82, 1.057, 1.207]]}}, "structure_relaxed_by_dft": {"cubic_cell_side_angstrom": 14.767, "positions_angstrom": {"Ge": [[11.373, 2.709, 12.58], [0.732, 11.551, 5.36], [10.848, 8.14, 12.263], [0.875, 9.83, 2.506], [9.014, 13.503, 8.164], [13.81, 6.989, 12.212], [1.291, 4.498, 9.614], [2.898, 3.537, 2.115], [1.441, 0.83, 9.108], [4.502, 10.233, 9.721], [7.539, 4.883, 2.358], [4.546, 11.011, 2.99], [7.444, 2.942, 12.121], [8.849, 11.431, 12.368], [10.559, 13.427, 1.089], [9.27, 2.335, 8.995], [7.69, 6.362, 9.534], [11.739, 14.147, 11.077]], "Sb": [[3.226, 11.229, 13.535], [9.136, 9.069, 0.995], [12.057, 14.09, 5.177], [12.736, 3.605, 8.986], [7.046, 10.107, 5.198], [4.255, 9.323, 5.142], [2.839, 10.993, 7.025], [6.131, 13.844, 12.457], [5.031, 13.178, 6.841], [12.194, 6.922, 2.27], [13.995, 6.116, 4.437], [11.467, 2.514, 2.06], [0.311, 3.304, 13.636], [0.963, 14.219, 12.382], [10.203, 11.888, 6.242], [10.41, 7.008, 7.369], [3.833, 4.067, 4.568], [3.782, 0.88, 7.685], [1.16, 8.766, 8.047], [12.065, 9.177, 9.701], [7.893, 9.977, 7.9], [1.788, 6.6, 0.634], [6.501, 12.21, 9.13], [8.946, 2.977, 6.407], [4.336, 14.762, 3.488], [13.603, 10.383, 7.478], [13.783, 10.368, 11.732], [10.963, 9.15, 3.732], [8.831, 7.481, 4.881], [8.096, 12.775, 4.516], [12.576, 8.236, 5.927], [2.573, 1.516, 5.179], [7.09, 1.101, 0.806], [4.916, 3.625, 9.062], [14.633, 14.485, 2.048], [7.189, 7.883, 13.923]], "Te": [[6.244, 2.965, 3.682], [10.095, 4.241, 10.615], [2.411, 12.624, 3.415], [0.393, 2.878, 7.532], [12.727, 12.432, 2.972], [7.103, 1.25, 9.953], [14.018, 8.511, 0.7], [1.467, 9.344, 10.784], [7.303, 0.338, 6.411], [0.35, 12.506, 14.557], [3.313, 13.214, 11.101], [6.524, 7.265, 2.233], [13.728, 2.049, 11.327], [5.278, 1.683, 13.317], [9.608, 0.502, 2.903], [5.939, 5.153, 11.345], [10.418, 11.877, 10.175], [8.78, 14.608, 13.634], [5.258, 12.625, 0.125], [13.635, 6.495, 9.505], [3.278, 9.426, 1.157], [9.75, 6.421, 14.009], [12.921, 0.951, 0.087], [0.371, 4.347, 1.843], [8.382, 8.87, 11.413], [1.492, 5.799, 12.555], [14.614, 13.85, 6.476], [2.818, 2.505, 10.864], [3.163, 5.738, 8.164], [7.086, 4.981, 7.078], [4.985, 9.388, 12.253], [14.12, 12.922, 10.348], [10.944, 10.415, 13.88], [4.153, 4.816, 0.275], [1.551, 7.651, 4.034], [11.29, 0.653, 8.594], [12.662, 4.866, 13.731], [8.344, 3.583, 0.212], [8.476, 11.781, 1.785], [11.53, 4.557, 6.462], [13.379, 1.963, 4.032], [5.783, 8.063, 8.411], [9.82, 5.009, 3.635], [2.894, 1.055, 1.292]]}}, "structure_as_vasp_had_left_it": {"cubic_cell_side_angstrom": 14.777, "positions_angstrom": {"Ge": [[11.38, 2.703, 12.596], [0.733, 11.556, 5.368], [10.863, 8.154, 12.259], [0.862, 9.846, 2.517], [9.022, 13.504, 8.17], [13.825, 7.004, 12.225], [1.295, 4.5, 9.627], [2.9, 3.549, 2.122], [1.442, 0.826, 9.118], [4.491, 10.258, 9.74], [7.552, 4.894, 2.344], [4.552, 11.016, 2.991], [7.456, 2.945, 12.132], [8.862, 11.455, 12.372], [10.569, 13.435, 1.081], [9.268, 2.332, 8.994], [7.691, 6.376, 9.542], [11.756, 14.165, 11.083]], "Sb": [[3.218, 11.249, 13.56], [9.15, 9.067, 0.984], [12.068, 14.097, 5.18], [12.741, 3.6, 8.994], [7.048, 10.112, 5.2], [4.255, 9.307, 5.139], [2.848, 10.986, 7.031], [6.13, 13.853, 12.472], [5.035, 13.188, 6.847], [12.183, 6.915, 2.276], [13.993, 6.1, 4.445], [11.475, 2.518, 2.066], [0.315, 3.312, 13.655], [0.958, 14.237, 12.392], [10.21, 11.882, 6.245], [10.402, 7.016, 7.387], [3.843, 4.088, 4.577], [3.788, 0.889, 7.691], [1.166, 8.746, 8.038], [12.077, 9.165, 9.695], [7.898, 9.982, 7.909], [1.78, 6.616, 0.649], [6.509, 12.228, 9.143], [8.938, 2.972, 6.399], [4.349, 0.007, 3.486], [13.62, 10.385, 7.472], [13.805, 10.358, 11.735], [10.957, 9.161, 3.737], [8.818, 7.49, 4.888], [8.104, 12.784, 4.51], [12.576, 8.23, 5.93], [2.572, 1.53, 5.179], [7.103, 1.102, 0.813], [4.932, 3.615, 9.07], [14.651, 14.489, 2.054], [7.195, 7.891, 13.91]], "Te": [[6.249, 2.972, 3.669], [10.098, 4.239, 10.619], [2.417, 12.639, 3.424], [0.394, 2.879, 7.537], [12.742, 12.43, 2.974], [7.103, 1.24, 9.961], [14.018, 8.515, 0.706], [1.488, 9.342, 10.776], [7.294, 0.337, 6.397], [0.34, 12.509, 14.564], [3.321, 13.228, 11.113], [6.542, 7.285, 2.225], [13.742, 2.047, 11.338], [5.283, 1.691, 13.338], [9.617, 0.495, 2.912], [5.944, 5.161, 11.361], [10.435, 11.892, 10.173], [8.794, 14.612, 13.642], [5.257, 12.645, 0.145], [13.653, 6.503, 9.512], [3.267, 9.432, 1.158], [9.763, 6.427, 14.008], [12.932, 0.952, 0.089], [0.365, 4.346, 1.847], [8.391, 8.884, 11.408], [1.499, 5.811, 12.574], [14.632, 13.863, 6.487], [2.822, 2.506, 10.881], [3.17, 5.73, 8.162], [7.076, 4.981, 7.08], [4.994, 9.416, 12.278], [14.139, 12.927, 10.353], [10.966, 10.432, 13.88], [4.159, 4.835, 0.281], [1.536, 7.658, 4.05], [11.302, 0.659, 8.591], [12.668, 4.873, 13.743], [8.368, 3.585, 0.2], [8.482, 11.784, 1.779], [11.525, 4.556, 6.471], [13.39, 1.957, 4.043], [5.772, 8.074, 8.421], [9.826, 5.009, 3.642], [2.889, 1.064, 1.292]]}}, "notes_on_the_results": {"why_null": "Values of youngs_modulus_gpa, bulk_modulus_gpa and shear_modulus_gpa that aren't known to be sound are left out."}, "run_times": ["melt and quench on a learned NEP in LAMMPS, and an anneal on PET-MAD-S 1.6, 6 runs (98 to 102 atoms): 828 to 1,174 s each on 4 vCPUs (AMD EPYC).", "r²SCAN+rVV10 relaxation in our DFT code, 6 runs (98 to 102 atoms): 66 to 269 s each on 8 vCPUs (AMD EPYC).", "r²SCAN optical spectrum and HSE06 levels in our DFT code, 6 runs (98 to 102 atoms): 107 to 218 s each on 16 vCPUs (AMD EPYC, Intel Xeon)."]}